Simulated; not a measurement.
{"formula": "CsRbCo2Cl6", "space_group": "C2/c", "property": "electric field gradients and quadrupole couplings", "method": {"name": "r²SCAN+U+rVV10 (U = 2.3 eV on Co)", "program": "dft", "known_error": "In our tests on 74 crystals, none a known magnet or with a U, 83 quadrupole couplings lay typically 10% from the measured ones, but small ones can be far off, and in four salts with nearly degenerate d orbitals Fe's Mössbauer splittings were mostly 1.6 to 3 times too large."}, "notes": ["The gradients are for atoms at rest. Vzz is the tensor's principal value of largest size. A coupling is the size of eQVzz/h, for the isotope's tabulated quadrupole moment Q (Stone, IAEA, INDC(NDS)-0833, 2021). A site's number counts its element's sites in the structure's order.", "The gradients are those of the magnetic state, whose order, uneven filling of the orbitals or slight distortion can give a site a gradient or an asymmetry that the structure's symmetry forbids. Where it makes a site's atoms differ, the largest is given. An NQR line leaves out the hyperfine field of that order, which would split it.", "The remaining notes are on the crystal's structure and ground state.", "In our tests on five chlorides and bromides, the gap in r²SCAN with a U was up to 1.5 eV too narrow.", "r²SCAN+U+rVV10 can choose the wrong magnetic order, or give one to a crystal that really has none."], "caution": "The crystal's structure or ground state is in some doubt; see the notes after the results.", "values": {"sites": {"Cs": {"Vzz_1e21_V_per_m2": 6.74, "asymmetry": 0.32, "isotope": "133Cs", "quadrupole_coupling_size_MHz": 0.559, "highest_NQR_line_MHz": 0.119}, "Rb": {"Vzz_1e21_V_per_m2": 1.93, "asymmetry": 0.43, "isotope": "87Rb", "quadrupole_coupling_size_MHz": 6.24, "highest_NQR_line_MHz": 3.22}, "Co": {"Vzz_1e21_V_per_m2": 1.74, "asymmetry": 0.5, "isotope": "59Co", "quadrupole_coupling_size_MHz": 17.7, "highest_NQR_line_MHz": 3.69}, "Cl1": {"Vzz_1e21_V_per_m2": 9.37, "asymmetry": 0.12, "Vzz_axis": "towards a neighbouring Co", "isotope": "35Cl", "quadrupole_coupling_size_MHz": 18.5, "highest_NQR_line_MHz": 9.28}, "Cl2": {"Vzz_1e21_V_per_m2": 9.71, "asymmetry": 0.06, "Vzz_axis": "towards a neighbouring Co", "isotope": "35Cl", "quadrupole_coupling_size_MHz": 19.2, "highest_NQR_line_MHz": 9.6}, "Cl3": {"Vzz_1e21_V_per_m2": -7.75, "asymmetry": 0.07, "Vzz_axis": "at 89° to its shortest bond (to Co)", "isotope": "35Cl", "quadrupole_coupling_size_MHz": 15.3, "highest_NQR_line_MHz": 7.67}}}, "structure": {"cell": {"a": 13.811, "b": 11.367, "c": 9.113, "beta": 111.36}, "sites": [["Cs", "4e", 0, 0.1042, 0.25], ["Rb", "4e", 0, 0.6081, 0.25], ["Co", "8f", 0.248, 0.3164, 0.1477], ["Cl", "8f", 0.094, 0.3726, 0.1491], ["Cl", "8f", 0.1042, 0.1552, 0.6479], ["Cl", "8f", 0.2322, 0.1157, 0.0823]], "relaxed_in": "r²SCAN+U+rVV10 (U = 2.3 eV on Co)", "starting_structure": "a calculated one from the Alexandria database"}, "ground_state": {"method": "r²SCAN+U+rVV10", "program": "dft", "energy_above_hull_meV_per_atom": 75, "magnetic_order": "antiferromagnetic"}, "notes_on_the_results": {"notes": ["By Löwdin's projections, Cl1's p orbital along the axis of Vzz holds 1.78 electrons, and the two across it 1.93 each on average; Cl2's p orbital along the axis of Vzz holds 1.76 electrons, and the two across it 1.92 each on average; Cl3's p orbital along the axis of Vzz holds 1.94 electrons, and the two across it 1.83 each on average. These counts move charge from anions to cations, so they compare only between sites with like neighbours, and to about 0.03 electron. In our tests an imbalance of under 0.2 electron followed the gradient poorly.", "The remaining notes are on the crystal's structure and ground state.", "The electrons with a U may settle in several states, and this is the lowest that a search found in this cell."]}, "run_times": {"this_property": ["r²SCAN+U+rVV10 single point with electric field gradients (20 atoms, 60 k-points, spin-polarised): 53 s on 16 vCPUs (AMD EPYC).", "r²SCAN+U+rVV10 single point (20 atoms, 60 k-points, spin-polarised): 2.0 min on 16 vCPUs (Intel Xeon).", "Together these used 46 vCPU-minutes."]}}